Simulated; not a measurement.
{"material": "amorphous Hf₉₃Zr₇ oxide", "nominal_atomic_percent": {"Hf": 31.0, "O": 66.67, "Zr": 2.33}, "how_its_cells_were_made": "The learned potential PET-MAD-S 1.6 cooled 6 melts of about 100 atoms (starting temperature 4200 to 4500 K) at 93 to 290 K/ps, with its pressure corrected to DFT's, to 45% of their starting temperature, and then to 300 K in a few ps. VASP, in r²SCAN+rVV10 without spin, then relaxed each glass's atoms and volume at 0 K. Springs kept the hot anions from pairing. So fast a quench leaves more disorder than a real glass has, and the composition may really crystallise or unmix.", "cell": "Number 3 of 6. One cell's values scatter about the glass's.", "atoms_in_the_cell": {"Hf": 31, "O": 66, "Zr": 2}, "structure": {"method": "A learned potential's quench, last relaxed in r²SCAN+rVV10 by our DFT code.", "cubic_cell_side_angstrom": 10.669, "positions_angstrom": {"Hf": [[2.56, 3.05, 2.02], [8.33, 9.92, 3.02], [7.2, 3.27, 0.5], [3.34, 9.0, 2.0], [5.79, 0.39, 8.96], [9.18, 5.45, 5.47], [3.61, 1.8, 6.86], [4.24, 5.68, 6.27], [2.67, 4.29, 9.4], [10.33, 2.46, 1.44], [9.04, 7.95, 9.17], [9.24, 10.4, 6.0], [1.19, 6.5, 7.06], [6.46, 7.02, 4.13], [4.93, 3.45, 4.14], [10.54, 2.56, 6.28], [6.89, 2.84, 6.91], [6.38, 8.5, 0.55], [6.79, 8.32, 7.05], [1.87, 0.75, 4.29], [9.44, 1.02, 9.11], [6.03, 5.64, 8.96], [3.52, 8.76, 6.95], [4.58, 5.74, 1.11], [0.44, 8.01, 3.54], [9.58, 4.68, 8.73], [0.36, 9.44, 0.44], [0.75, 5.99, 0.74], [8.43, 5.98, 1.72], [5.59, 0.78, 1.78], [8.07, 2.56, 3.74]], "O": [[4.47, 10.28, 3.16], [8.64, 3.69, 2.04], [1.2, 1.56, 2.51], [8.4, 1.66, 5.76], [6.73, 9.26, 9.34], [3.31, 10.55, 5.81], [7.56, 6.89, 5.8], [9.92, 6.6, 7.87], [1.79, 2.92, 0.1], [0.0, 0.81, 4.91], [2.82, 5.39, 7.71], [4.01, 4.36, 2.51], [8.43, 4.26, 6.97], [9.44, 9.81, 9.88], [10.19, 2.82, 8.37], [5.77, 4.73, 7.23], [2.3, 9.89, 0.49], [3.69, 0.17, 8.63], [4.76, 7.51, 2.16], [8.11, 7.44, 0.27], [7.46, 6.9, 8.43], [5.35, 1.7, 5.6], [0.77, 4.15, 1.96], [5.25, 7.03, 10.31], [1.85, 8.29, 7.85], [7.23, 10.24, 1.34], [6.19, 1.6, 10.62], [9.5, 5.21, 0.12], [9.18, 1.2, 2.62], [0.16, 6.76, 5.19], [3.74, 1.63, 1.01], [7.46, 4.22, 9.37], [5.13, 5.56, 4.43], [4.81, 9.84, 0.63], [2.84, 7.17, 5.8], [1.75, 7.65, 1.83], [6.57, 5.19, 1.19], [10.22, 6.58, 2.37], [0.43, 0.84, 10.53], [3.83, 3.74, 5.82], [5.55, 10.0, 7.1], [8.67, 9.06, 7.43], [7.38, 8.02, 2.61], [5.3, 2.19, 8.02], [3.4, 2.11, 3.69], [0.14, 7.65, 10.28], [0.26, 4.61, 6.67], [8.03, 5.69, 3.72], [1.8, 2.11, 5.93], [6.82, 0.69, 3.57], [5.28, 8.3, 5.24], [10.07, 9.27, 2.1], [10.41, 0.59, 7.41], [6.8, 3.56, 4.95], [2.68, 5.5, 0.49], [9.73, 9.11, 4.5], [0.87, 5.19, 9.38], [2.64, 2.49, 8.51], [7.61, 1.19, 8.22], [9.67, 3.6, 4.62], [7.43, 9.66, 5.17], [4.93, 7.26, 7.59], [8.91, 2.3, 10.63], [1.93, 9.47, 3.58], [4.67, 4.46, 10.04], [6.22, 2.73, 2.39]], "Zr": [[5.51, 10.45, 4.95], [2.52, 1.07, 10.14]]}}, "density": {"method": "The volume that VASP's r²SCAN+rVV10 gave after the learned potential's quench.", "known_error": "It was 4% from the measured density (root mean square) in 45 oxide glasses and dense films.", "g_per_cm3": 9.26}, "thermal_conductivity": {"method": "Calculated by the harmonic theory of Allen and Feldman, in r²SCAN+rVV10 without spin, by our plane-wave PAW DFT code. That relaxed the cell's atoms again at its volume, to 0.003 eV/Å, and found its force constants by perturbation theory, at 500 eV and Γ. They were interpolated to 4×4×4 wavevectors, with the long-ranged forces of the Born charges. A mode's diffusivity sums its couplings to the others by the heat flux, and we gave that sum's delta function a Gaussian's standard deviation of 1.1 meV, which is four spacings of the lower half of the modes. The modes have Bose–Einstein statistics, and the structure is frozen at every temperature. Anharmonicity, the long free paths of sound waves, any electrons' heat and a film's interfaces are left out.", "known_error": "It usually reads low, and it failed its check on films. For about 55 bulk oxide glasses at room temperature, it gave a median 0.8 of the measured value, and 0.65 to 1.1 for eight in ten. About a quarter of those were measured as diffusivities, which we multiplied by our own heat capacities. For 19 oxide and nitride films the median was 0.8 too, but that range was 0.5 to 1.6, and it predicted the changes between one laboratory's films no better than assuming none. In–Zn and In–Ga–Zn oxides read 0.45 to 0.75, and no oxide of Hf or Zr could be checked. Other temperatures are nearly unchecked, and the cold values can be much lower still, as Si₃N₄'s was at 100 K.", "at_300_k_w_per_m_k": 0.874, "along_x_y_and_z_at_300_k_w_per_m_k": [0.913, 0.87, 0.838], "by_temperature_w_per_m_k": {"100 K": 0.418, "150 K": 0.584, "200 K": 0.712, "250 K": 0.806, "300 K": 0.874, "400 K": 0.958, "500 K": 1.0, "600 K": 1.03}}, "dielectric_response": {"method": "Perturbation theory in r²SCAN+rVV10 by our DFT code, on a shifted 2×2×2 mesh, with the ions' part from the harmonic modes at Γ. One soft mode can dominate that part in a cell.", "known_error": "These weren't themselves checked against measurements. In 356 oxide cells both constants were a median 2% above those of a method in VASP, whose static constant erred by about 25% against measured oxides. That one was 1.6 to 1.8 times too high for five of nine films with much La or Zr, and only 0.4 to 0.6 of the four highest measured constants, those of Nb₂O₅, SrTa₂O₆, LaLuO₃ and a bismuth borate.", "electronic_dielectric_constant": 4.41, "static_dielectric_constant": 20.6, "mean_born_charges_e": {"Hf": 5.03, "O": -2.51, "Zr": 4.91}}, "notes_on_the_results": {"remarks": ["1 of the 6 melts showed Bragg peaks at first, and ended amorphous only when cooled again, faster."]}, "run_times": ["r²SCAN+rVV10 relaxation, perturbation theory with a field and Allen–Feldman sums in our DFT code (99 atoms): 984 s on 16 vCPUs (AMD EPYC)."]}